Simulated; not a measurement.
{"material": "amorphous Ta₈₄Zr₁₆ oxide", "family": "optical oxide films and glasses", "design": {"base": "Ta", "second": "Zr", "second_percent": 16, "third": null, "third_percent": 0, "fourth": null, "fourth_percent": 0}, "nominal_atomic_percent": {"O": 70.76, "Ta": 24.56, "Zr": 4.68}, "method": "One cell of this glass, which learned potentials quenched from the melt and DFT then relaxed. One cell's values scatter about the glass's. Springs kept the hot anions from pairing. So fast a quench leaves more disorder than a real glass has, and the composition may really crystallise or unmix. VASP then calculated the cells in r²SCAN+rVV10 at one k-point, without spin. A learned potential proposes how the ions follow a strain or a field, and directions in which it slides are pinned. That can leave one cell's modulus a fifth too high. The moduli are Voigt's averages, an upper bound. Neighbours are counted within 1.32 times the cation's usual distance to its three nearest anions, and their means are over the cations. The mean bond length averages each kind of bond's median. The formation energy is from the elements' crystals and molecules, with no correction. The electrons' responses are plain r²SCAN's. The spectrum is of independent electrons on a finer mesh, with the empty bands raised by HSE06's shift. Tauc's line is fitted where α is 30,000 to 200,000 per cm, and no gap is given where it ends well below the cells' lowest transitions. The index is at 633 nm, from ε∞ in a finite field, with that spectrum's dispersion.", "check_against_measurements": {"summary": "Against measurements on dense films and bulk glasses of oxides and oxynitrides, this method's mean error, and its root-mean-square error in a change, were: density 1% low and 5% (45 cases); Young's modulus 18% low and 21% (29 cases); index 1% high and 3% (34 cases); dielectric constant κ 3% low and 37% (76 cases); Tauc gap 13% low and 23% (31 cases, and 1 with no value). Over amorphous materials of all sorts, they were 1% high and 2% for 50 bond lengths, and 1% high and 13% for 53 coordination numbers. No formation energy or thermal conductivity was compared.", "properties": {"density": {"bar": "met", "least_change_taken_as_resolved": "12%"}, "Young's modulus": {"bar": "missed, with an error in a change of 21% (23% among films), against a bar of 11% and 64% for predicting no change", "least_change_taken_as_resolved": "26%"}, "refractive index": {"bar": "missed, with an error in a change of 4.1% among films, against a bar of 3.5% and 19% for predicting no change", "least_change_taken_as_resolved": "7%"}, "dielectric constant κ": {"bar": "missed, with an error in a change of 37% (45% among films), against a bar of 15% and 90% for predicting no change", "least_change_taken_as_resolved": "57%"}, "Tauc gap": {"bar": "missed, with an error in a change of 23%, against a bar of 9% and 39% for predicting no change", "least_change_taken_as_resolved": "26%"}, "mean bond length": {"bar": "missed, with an error in a change of 2.7% among films, against a bar of 2% and 22% for predicting no change", "least_change_taken_as_resolved": "4%"}, "mean coordination number": {"bar": "missed, with an error in a change of 13% (15% among films), against a bar of 10% and 69% for predicting no change", "least_change_taken_as_resolved": "17%"}}}, "atoms_in_the_cell": {"O": 70, "Ta": 24, "Zr": 5}, "density_g_per_cm3": 7.336, "youngs_modulus_gpa": 94.882, "mean_coordination": 5.621, "mean_bond_length_angstrom": 1.976, "formation_energy_ev_per_atom": -3.11, "static_dielectric_constant": 17.02, "refractive_index": 2.126, "tauc_gap_ev": 4.737, "bulk_modulus_gpa": 71.052, "shear_modulus_gpa": 37.138, "electronic_dielectric_constant": 4.337, "hse06_gap_between_levels_at_gamma_ev": 4.668, "failures": [], "structure_from_the_learned_potential": {"cubic_cell_side_angstrom": 11.138, "positions_angstrom": {"O": [[7.222, 2.726, 0.774], [9.741, 4.015, 11.037], [0.121, 4.239, 6.59], [2.384, 1.396, 3.322], [9.559, 0.248, 1.122], [2.087, 4.675, 10.892], [8.23, 7.558, 7.719], [0.785, 10.799, 1.913], [5.61, 3.307, 3.038], [0.919, 6.324, 1.321], [3.377, 10.345, 10.293], [7.477, 0.146, 6.994], [5.413, 1.783, 7.942], [5.841, 0.462, 10.084], [8.405, 7.485, 10.288], [7.308, 5.393, 0.056], [10.495, 0.236, 3.887], [10.893, 6.909, 6.673], [3.709, 1.853, 0.482], [1.726, 8.497, 0.417], [3.206, 4.737, 6.855], [7.249, 1.039, 4.403], [9.272, 2.381, 5.648], [3.58, 10.212, 1.694], [10.906, 6.424, 10.093], [2.807, 4.421, 2.645], [10.589, 2.661, 8.312], [9.762, 2.451, 2.464], [8.99, 5.066, 8.517], [7.728, 9.893, 9.331], [8.058, 4.197, 3.22], [1.832, 6.123, 4.97], [9.243, 9.275, 5.883], [8.91, 4.846, 5.643], [0.323, 2.772, 4.218], [4.58, 4.218, 8.867], [5.391, 9.154, 4.895], [4.091, 2.268, 5.655], [3.507, 6.692, 10.136], [2.413, 2.339, 8.186], [4.663, 4.315, 0.734], [2.257, 9.824, 4.136], [8.63, 0.949, 10.069], [1.8, 5.817, 8.568], [2.981, 7.563, 2.743], [4.766, 5.813, 4.449], [6.368, 3.658, 5.623], [6.118, 8.022, 10.856], [7.91, 2.626, 8.12], [1.122, 2.571, 1.255], [10.8, 5.028, 3.44], [6.514, 6.016, 2.355], [4.84, 0.507, 4.053], [1.169, 0.128, 8.966], [8.399, 10.08, 3.603], [5.751, 6.603, 8.493], [5.985, 0.024, 1.588], [1.502, 1.179, 6.017], [10.698, 9.74, 10.251], [9.644, 7.245, 4.084], [6.491, 8.54, 2.35], [1.649, 8.238, 9.027], [7.339, 6.983, 5.347], [3.469, 10.365, 6.664], [5.776, 9.209, 7.924], [10.318, 0.31, 7.002], [3.675, 7.339, 6.985], [9.176, 6.484, 1.337], [8.691, 9.102, 1.118], [0.045, 8.57, 2.582]], "Ta": [[7.267, 7.46, 1.069], [0.619, 1.302, 7.644], [1.172, 5.686, 6.763], [3.938, 5.953, 8.448], [10.581, 6.638, 2.518], [6.369, 4.305, 1.393], [9.969, 10.101, 2.53], [2.132, 9.33, 2.357], [3.937, 2.998, 7.502], [9.006, 10.22, 10.667], [6.934, 8.019, 8.965], [1.603, 6.638, 10.604], [4.584, 8.934, 6.544], [4.595, 0.213, 0.306], [9.117, 7.467, 5.951], [7.016, 0.973, 8.569], [9.693, 3.631, 4.111], [9.203, 5.662, 10.279], [2.793, 3.52, 0.957], [1.606, 9.724, 10.0], [9.291, 3.602, 7.267], [3.137, 5.968, 3.675], [5.761, 2.228, 4.535], [0.636, 1.576, 2.831]], "Zr": [[9.08, 2.285, 0.552], [8.946, 0.142, 5.537], [6.828, 5.327, 4.496], [6.311, 10.28, 3.37], [2.999, 0.4, 4.998]]}}, "structure_relaxed_by_dft": {"cubic_cell_side_angstrom": 11.024, "positions_angstrom": {"O": [[7.285, 2.748, 0.638], [9.672, 4.077, 10.889], [0.136, 4.129, 6.536], [2.392, 1.394, 3.226], [9.439, 0.164, 1.087], [2.058, 4.601, 10.737], [8.172, 7.514, 7.684], [0.78, 10.649, 1.859], [5.545, 3.243, 2.943], [0.907, 6.224, 1.306], [3.439, 10.16, 10.152], [7.345, 0.104, 6.785], [5.364, 1.656, 7.869], [5.88, 0.425, 10.01], [8.345, 7.678, 10.225], [7.185, 5.463, 10.998], [10.418, 0.244, 3.848], [10.798, 6.802, 6.584], [3.682, 1.767, 0.425], [1.725, 8.393, 0.417], [3.165, 4.66, 6.794], [7.223, 1.09, 4.298], [9.182, 2.365, 5.599], [3.593, 10.082, 1.708], [10.761, 6.487, 9.96], [2.762, 4.293, 2.586], [10.463, 2.721, 8.389], [9.675, 2.403, 2.366], [8.82, 5.052, 8.421], [7.683, 9.863, 9.054], [7.952, 4.132, 3.137], [1.784, 6.02, 4.855], [9.308, 9.18, 5.862], [8.821, 4.833, 5.572], [0.327, 2.733, 4.134], [4.633, 4.186, 8.764], [5.238, 9.037, 4.895], [4.019, 2.28, 5.601], [3.5, 6.631, 10.048], [2.433, 2.319, 8.231], [4.64, 4.208, 0.683], [2.192, 9.725, 4.135], [8.618, 0.842, 9.927], [1.764, 5.746, 8.508], [3.004, 7.455, 2.679], [4.721, 5.715, 4.424], [6.294, 3.648, 5.591], [6.008, 8.041, 10.723], [7.851, 2.533, 8.024], [1.057, 2.476, 1.109], [10.684, 4.975, 3.43], [6.448, 5.951, 2.317], [4.787, 0.499, 4.093], [1.098, 0.246, 9.084], [8.315, 9.95, 3.665], [5.661, 6.624, 8.263], [5.992, 0.042, 1.626], [1.45, 1.274, 6.018], [10.6, 9.541, 10.188], [9.402, 7.159, 3.993], [6.324, 8.447, 2.366], [1.644, 8.192, 8.868], [7.2, 6.976, 5.369], [3.309, 10.284, 6.65], [5.608, 9.235, 7.899], [10.204, 0.367, 7.045], [3.452, 7.249, 6.891], [9.058, 6.423, 1.274], [8.57, 8.967, 1.25], [0.087, 8.445, 2.63]], "Ta": [[7.15, 7.419, 1.075], [0.615, 1.379, 7.694], [1.204, 5.589, 6.678], [3.89, 5.884, 8.343], [10.447, 6.559, 2.494], [6.35, 4.229, 1.356], [9.856, 9.96, 2.535], [2.129, 9.196, 2.361], [3.963, 2.912, 7.47], [8.898, 9.941, 10.552], [6.806, 8.03, 8.855], [1.587, 6.557, 10.485], [4.414, 8.841, 6.526], [4.608, 0.152, 0.315], [9.032, 7.389, 5.924], [7.02, 0.84, 8.46], [9.582, 3.553, 4.039], [9.073, 5.694, 10.178], [2.769, 3.422, 0.897], [1.634, 9.628, 9.911], [9.192, 3.596, 7.214], [3.116, 5.85, 3.599], [5.714, 2.217, 4.483], [0.631, 1.531, 2.738]], "Zr": [[9.14, 2.236, 0.404], [8.906, 0.151, 5.5], [6.778, 5.326, 4.466], [6.237, 10.173, 3.406], [2.907, 0.445, 4.985]]}}, "run_times": ["melt and quench on the learned potential PET-MAD-S 1.6 (with VASP's single points, to correct its pressure), 6 runs (96 to 99 atoms): 4,918 to 5,820 s each on 4 vCPUs (AMD EPYC).", "r²SCAN+rVV10 relaxation in VASP, 6 runs (96 to 99 atoms): 675 to 1,423 s each on 16 vCPUs (AMD EPYC, Intel Xeon).", "r²SCAN response to a field in VASP, 4 runs (96 to 99 atoms): 1,618 to 2,740 s each on 16 vCPUs (AMD EPYC, Intel Xeon).", "r²SCAN response to a field in VASP (again, by damped steps, as the Born charges had missed their sum rule) (99 atoms): 4,318 s on 16 vCPUs (AMD EPYC).", "r²SCAN+rVV10 force constants in VASP, 4 runs (96 to 99 atoms): 504 to 664 s each on 16 vCPUs (AMD EPYC, Intel Xeon).", "r²SCAN+rVV10 elastic constants in VASP, 6 runs (96 to 99 atoms): 1,121 to 1,458 s each on 16 vCPUs (AMD EPYC).", "HSE06 levels in VASP, 4 runs (96 to 99 atoms): 208 to 358 s each on 16 vCPUs (AMD EPYC, Intel Xeon).", "r²SCAN optical spectrum in VASP, 4 runs (96 to 99 atoms): 808 to 982 s each on 16 vCPUs (AMD EPYC, Intel Xeon)."]}